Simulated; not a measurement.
{"material": "amorphous Ta₆₆Nb₂₀Si₇Zr₇ oxide", "family": "amorphous high-κ oxides", "design": {"base": "Ta", "second": "Zr", "second_percent": 7, "third": "Nb", "third_percent": 20, "fourth": "Si", "fourth_percent": 7, "nitrogen": 0}, "nominal_atomic_percent": {"Nb": 5.83, "O": 70.85, "Si": 2.04, "Ta": 19.24, "Zr": 2.04}, "method": "One cell of this glass, which learned potentials quenched from the melt and DFT then relaxed. One cell's values scatter about the glass's. Springs kept the hot anions from pairing. So fast a quench leaves more disorder than a real glass has, and the composition may really crystallise or unmix. VASP then calculated the cells in r²SCAN+rVV10 at one k-point, without spin. A cell counts as relaxed if no force is over 0.15 eV/Å. A learned potential proposes how the ions follow a strain or a field, and directions in which it slides are pinned. That can leave one cell's modulus a fifth too high. The moduli are Voigt's averages, an upper bound. Neighbours are counted within 1.32 times the cation's usual distance to its three nearest anions, and their means are over the cations. The mean bond length averages each kind of bond's median. The formation energy is from the elements' crystals and molecules, whose runs had their own cutoff and k-meshes, with no correction. The electrons' responses are plain r²SCAN's. The spectrum is of independent electrons on a finer mesh, with the empty bands raised by HSE06's shift. Tauc's line is fitted where α is 30,000 to 200,000 per cm, and no gap is given where it ends well below the cells' lowest transitions. The index is at 633 nm, from ε∞ in a finite field, with that spectrum's dispersion.", "check_against_measurements": {"summary": "Against measurements on dense films and bulk glasses of oxides and oxynitrides, this method's mean error, and its root-mean-square error in a change, were: density 1% low and 5% (45 cases); Young's modulus 18% low and 21% (29 cases); index 1% high and 3% (34 cases); dielectric constant κ 3% low and 37% (76 cases); Tauc gap 13% low and 23% (31 cases, and 1 with no value). Over amorphous materials of all sorts, they were 1% high and 2% for 50 bond lengths, and 1% high and 13% for 53 coordination numbers. No formation energy or thermal conductivity was compared.", "properties": {"density": {"bar": "met", "least_change_taken_as_resolved": "12%"}, "Young's modulus": {"bar": "missed, with an error in a change of 21% (23% among films), against a bar of 11% and 64% for predicting no change", "least_change_taken_as_resolved": "26%"}, "refractive index": {"bar": "missed, with an error in a change of 4.1% among films, against a bar of 3.5% and 19% for predicting no change", "least_change_taken_as_resolved": "7%"}, "dielectric constant κ": {"bar": "missed, with an error in a change of 37% (45% among films), against a bar of 15% and 90% for predicting no change", "least_change_taken_as_resolved": "57%"}, "Tauc gap": {"bar": "missed, with an error in a change of 23%, against a bar of 9% and 39% for predicting no change", "least_change_taken_as_resolved": "26%"}, "mean bond length": {"bar": "missed, with an error in a change of 2.7% among films, against a bar of 2% and 22% for predicting no change", "least_change_taken_as_resolved": "4%"}, "mean coordination number": {"bar": "missed, with an error in a change of 13% (15% among films), against a bar of 10% and 69% for predicting no change", "least_change_taken_as_resolved": "17%"}}}, "atoms_in_the_cell": {"Nb": 6, "O": 73, "Si": 2, "Ta": 20, "Zr": 2}, "density_g_per_cm3": 6.261, "youngs_modulus_gpa": 99.833, "mean_coordination": 5.867, "mean_bond_length_angstrom": 1.98, "formation_energy_ev_per_atom": -3.014, "static_dielectric_constant": 17.255, "refractive_index": 2.065, "tauc_gap_ev": 4.289, "bulk_modulus_gpa": 79.322, "shear_modulus_gpa": 38.688, "electronic_dielectric_constant": 4.085, "hse06_gap_between_levels_at_gamma_ev": 4.39, "failures": [], "structure_from_the_learned_potential": {"cubic_cell_side_angstrom": 11.583, "positions_angstrom": {"Nb": [[5.887, 8.754, 2.511], [5.798, 4.787, 11.287], [7.536, 7.732, 7.743], [10.831, 7.291, 7.885], [1.827, 4.746, 7.738], [8.308, 6.05, 1.975]], "O": [[10.891, 2.753, 11.558], [9.072, 10.135, 4.889], [4.625, 9.593, 5.309], [10.998, 9.268, 1.194], [7.701, 6.79, 6.015], [6.026, 1.797, 3.202], [3.412, 11.208, 10.504], [9.006, 6.919, 0.34], [5.542, 7.508, 7.653], [11.335, 6.104, 1.473], [7.585, 7.575, 9.588], [7.543, 5.162, 3.905], [5.752, 10.172, 9.11], [6.626, 5.486, 1.317], [3.764, 0.276, 3.829], [0.687, 1.474, 4.504], [3.964, 9.176, 2.803], [6.784, 10.265, 3.21], [6.498, 3.031, 0.334], [5.526, 2.281, 5.555], [5.236, 0.13, 6.841], [2.207, 11.269, 5.91], [3.918, 8.639, 10.434], [4.486, 6.23, 0.231], [7.937, 0.779, 1.842], [3.147, 2.177, 5.598], [4.127, 3.788, 11.354], [7.087, 9.407, 6.874], [9.366, 8.849, 7.662], [1.454, 10.326, 2.956], [0.729, 8.298, 7.686], [0.253, 1.489, 9.193], [8.136, 2.991, 6.755], [11.442, 3.439, 2.915], [11.285, 10.842, 6.648], [0.694, 11.151, 11.467], [10.036, 3.524, 8.42], [4.675, 4.129, 3.615], [10.544, 1.824, 6.504], [10.416, 7.144, 5.964], [10.486, 5.044, 10.621], [1.474, 4.195, 0.877], [2.468, 2.798, 2.96], [5.467, 5.315, 9.397], [3.014, 6.203, 9.105], [0.192, 5.707, 7.868], [0.803, 1.224, 1.878], [1.53, 7.434, 11.445], [5.841, 0.131, 0.098], [2.035, 8.861, 5.275], [7.631, 4.849, 10.491], [1.304, 10.612, 8.686], [2.954, 5.907, 6.711], [8.277, 0.204, 7.306], [2.734, 1.241, 8.144], [4.248, 1.823, 1.638], [3.468, 9.373, 7.702], [7.485, 7.776, 2.437], [9.974, 4.391, 5.788], [10.171, 11.338, 2.786], [5.542, 5.192, 6.22], [5.318, 7.076, 3.646], [10.515, 7.581, 9.815], [5.72, 9.126, 0.709], [7.901, 0.965, 4.798], [9.017, 6.222, 8.138], [2.182, 1.883, 11.035], [1.364, 4.06, 9.518], [3.773, 3.84, 7.892], [1.165, 3.364, 6.798], [9.603, 6.473, 3.427], [9.204, 4.421, 1.583], [5.928, 2.119, 8.078]], "Si": [[0.93, 2.234, 3.142], [9.757, 3.158, 6.847]], "Ta": [[4.137, 2.07, 7.252], [9.203, 5.996, 5.16], [11.31, 3.207, 9.788], [3.049, 10.079, 4.158], [5.739, 5.434, 4.35], [4.61, 5.798, 7.776], [1.641, 0.271, 10.019], [0.16, 10.943, 1.801], [1.786, 9.74, 6.984], [9.458, 10.47, 6.644], [4.995, 10.259, 10.755], [11.103, 4.255, 1.237], [6.995, 1.541, 6.602], [3.189, 7.027, 10.764], [8.928, 6.073, 10.115], [8.34, 11.396, 3.456], [4.248, 2.102, 3.864], [2.848, 2.906, 0.78], [5.222, 9.882, 7.061], [6.239, 1.514, 1.327]], "Zr": [[11.147, 7.602, 0.227], [0.94, 1.302, 6.42]]}}, "structure_relaxed_by_dft": {"cubic_cell_side_angstrom": 11.398, "positions_angstrom": {"Nb": [[5.829, 8.099, 2.166], [5.723, 5.093, 0.221], [7.486, 7.386, 7.562], [10.524, 7.685, 7.842], [1.283, 5.382, 7.434], [8.643, 6.176, 2.355]], "O": [[10.033, 2.57, 11.223], [9.1, 9.897, 4.361], [4.469, 9.248, 5.153], [11.282, 8.987, 0.896], [7.353, 5.832, 6.306], [5.86, 1.553, 3.021], [3.507, 10.903, 9.832], [8.885, 7.068, 0.483], [5.454, 7.3, 7.417], [10.655, 5.787, 1.713], [7.232, 7.346, 9.425], [7.765, 5.106, 4.063], [5.777, 9.642, 8.865], [6.677, 5.989, 1.571], [3.658, 0.317, 3.739], [0.814, 1.459, 4.414], [4.228, 8.979, 2.666], [6.805, 9.936, 2.635], [6.056, 3.244, 0.487], [5.487, 2.191, 5.322], [5.612, 11.13, 6.55], [2.154, 10.99, 5.638], [3.584, 8.509, 10.673], [4.517, 6.674, 1.022], [7.808, 0.922, 1.508], [3.134, 2.462, 5.429], [3.655, 4.514, 0.218], [7.074, 8.911, 6.36], [8.893, 8.816, 8.113], [1.63, 10.133, 2.642], [1.006, 7.875, 7.917], [0.682, 2.01, 9.171], [8.169, 2.501, 6.549], [10.983, 3.093, 2.775], [10.885, 9.405, 6.673], [0.92, 11.139, 10.946], [9.792, 3.356, 8.337], [4.928, 4.061, 3.568], [10.777, 1.586, 6.65], [9.155, 7.56, 6.154], [10.108, 5.03, 10.747], [0.858, 3.745, 0.323], [2.299, 3.099, 2.865], [5.023, 5.961, 9.944], [2.753, 6.229, 9.059], [11.075, 6.14, 6.619], [1.092, 1.255, 1.693], [1.613, 6.608, 0.268], [5.523, 0.047, 0.062], [1.904, 8.674, 5.077], [7.326, 4.952, 10.529], [1.215, 11.055, 7.961], [2.92, 6.041, 6.663], [8.317, 11.277, 6.834], [3.013, 1.509, 7.816], [4.03, 1.994, 1.61], [3.324, 9.202, 7.538], [7.701, 7.701, 2.866], [9.964, 3.999, 5.736], [10.092, 11.105, 2.171], [5.055, 4.662, 6.358], [5.431, 6.812, 3.962], [10.432, 7.505, 9.769], [5.981, 8.749, 0.407], [7.704, 0.719, 4.41], [9.052, 6.142, 8.204], [2.772, 1.949, 10.648], [0.628, 4.921, 9.137], [4.013, 3.944, 8.445], [1.277, 3.712, 6.795], [9.859, 6.367, 3.902], [8.591, 4.295, 1.742], [5.911, 1.935, 7.763]], "Si": [[0.916, 2.193, 3.033], [9.735, 2.777, 6.802]], "Ta": [[4.354, 2.652, 7.059], [9.184, 5.684, 5.47], [11.009, 3.388, 9.749], [3.033, 9.921, 3.989], [5.9, 5.222, 4.657], [4.303, 5.762, 7.959], [1.96, 0.511, 9.548], [0.37, 10.768, 1.399], [1.598, 9.464, 6.78], [8.985, 9.7, 6.189], [4.985, 9.864, 10.491], [10.328, 3.879, 1.196], [6.916, 1.15, 6.177], [3.295, 6.698, 10.912], [8.626, 6.216, 10.161], [8.225, 11.059, 2.961], [4.137, 2.186, 3.693], [2.606, 3.026, 0.717], [5.125, 9.379, 6.877], [6.032, 1.492, 1.179]], "Zr": [[11.131, 7.169, 0.268], [1.383, 1.459, 6.336]]}}, "run_times": ["melt and quench on the learned potential PET-MAD-S 1.6 (with VASP's single points, to correct its pressure), 6 runs (96 to 103 atoms): 6,066 to 8,705 s each on 4 vCPUs (AMD EPYC).", "r²SCAN+rVV10 relaxation in VASP, 6 runs (96 to 103 atoms): 349 to 2,021 s each on 16 vCPUs (AMD EPYC, Intel Xeon).", "r²SCAN response to a field in VASP, 4 runs (96 to 103 atoms): 1,485 to 3,890 s each on 16 vCPUs (AMD EPYC, Intel Xeon).", "r²SCAN response to a field in VASP (again, by damped steps, as the Born charges had missed their sum rule), 2 runs (103 atoms): 2,934 to 4,761 s each on 16 vCPUs (AMD EPYC).", "r²SCAN+rVV10 force constants in VASP, 4 runs (96 to 103 atoms): 326 to 1,117 s each on 16 vCPUs (AMD EPYC, Intel Xeon).", "r²SCAN+rVV10 elastic constants in VASP, 6 runs (96 to 103 atoms): 534 to 2,437 s each on 16 vCPUs (AMD EPYC, Intel Xeon).", "HSE06 levels in VASP, 4 runs (96 to 103 atoms): 254 to 426 s each on 16 vCPUs (AMD EPYC, Intel Xeon).", "r²SCAN optical spectrum in VASP, 4 runs (96 to 103 atoms): 497 to 1,104 s each on 16 vCPUs (AMD EPYC, Intel Xeon)."]}